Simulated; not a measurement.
{"formula": "Ba2Al2O5", "space_group": "Imma", "property": "point defect", "of": {"defect": "interstitial O"}, "method": {"name": "r²SCAN supercell at one k-point, searched from several starting structures in PBEsol, relaxed in VASP, given its energies by single points in our DFT code, corrected for its size, and set against HSE06's band edges", "program": "VASP 6.6.1 for the supercells' structures, with our DFT code for their energies, our DFT code for the band edges and the permittivity, and pydefect 0.10.1 for the correction", "known_error": "This sort of defect wasn't checked systematically, but donors' levels deeper than 0.1 eV were 0.4 eV from measured ones on average, and anion vacancies' 0.6 eV, and localised holes were up to 0.8 eV too deep; formation energies were 0.5 eV off for Schottky and Frenkel pairs, nearly all in halides, and a like calculation of neutral oxygen vacancies was 0.8 eV off. All those tests but the oxygen vacancies' had VASP's energies for the supercells, and not our DFT code's. The cells weren't relaxed again in our DFT code, which would usually change the energies only slightly. A capture's relaxation and emission peak are more sensitive to that."}, "notes": ["Charges from 0 to −2 were calculated, in a supercell of 90 atoms whose images lie 11.7 Å apart. There, at one mean-value k-point, away from Γ, VASP relaxed eight defect structures with PBEsol, and then, with r²SCAN, the best at each charge that the defect held. A relaxation stops, often at its first step in the second functional, once it is predicted to gain under 4 meV more in the first or 8 meV in the second, and that gain is counted. One that runs out of steps may have up to 50 meV left. The size correction (after Kumagai and Oba) uses a static permittivity of 20 to 25 by axis.", "Only its likeliest places were calculated, so a lower one may have been missed. Only the nearest neighbours are listed, so longer bonds may be left out. HSE06 often makes so wide a gap too narrow, by a few tenths of an eV or, in the widest, by over 2 eV, so levels may lie further from one edge or both than is given, and one just inside the true gap may be missed. The edges' error also passes into the formation energies of charged states, and of those with a shallow or localised carrier.", "The remaining notes are on the crystal's structure and ground state.", "The gap in r²SCAN is typically 20 to 30% too narrow, by our tests."], "caution": "Some of these results are doubtful; see the notes after them.", "structure": {"cell": {"a": 5.687, "b": 14.811, "c": 5.812}, "sites": [["Ba", "8h", 0, 0.1184, 0.5072], ["Al", "4a", 0, 0, 0], ["Al", "4e", 0, 0.25, 0.0748], ["O", "4c", 0.25, 0.25, 0.25], ["O", "8g", 0.25, 0.0063, 0.25], ["O", "8h", 0, 0.1399, 0.9576]], "relaxed_in": "r²SCAN", "starting_structure": "a guess, made by putting other elements into a known structure and scaling its cell"}, "values": {"host_band_gap_eV": 4.16, "stable_charges": [0, -1, -2], "further_charges_may_be_stable": true, "transition_levels": [{"charges": "0/-1", "above_valence_band_eV": null, "below_conduction_band_eV": null}, {"charges": "-1/-2", "above_valence_band_eV": 1.56, "below_conduction_band_eV": 2.6, "kind": "hole localised at the defect"}], "formation_energy_with_fermi_level_at_valence_band_top_eV": {"0": null, "-1": 2.09, "-2": 3.65}, "formation_energy_with_fermi_level_in_mid_gap_eV": -0.51, "growth_for_these_energies": {"favours_the_defect": "most", "chemical_potentials_from_elements_at_0_K_eV": {"O": -1.1}, "in_equilibrium_with": ["the phases into which the crystal would decompose, in its place", "O₂ gas at 1000 K and 1 bar"]}, "opposite_growth": {"chemical_potentials_from_elements_at_0_K_eV": {"O": -5.54}, "in_equilibrium_with": ["the phases into which the crystal would decompose, in its place", "solid Ba₃Al₄O₉ (structure by analogy)", "solid Ba₄Al₂O₇ from the Materials Project", "solid Ba₃AlO₄ from the Materials Project"], "adds_to_formation_energy_eV": 4.44}, "unpaired_electrons": {"-1": 1, "-2": 0}, "capture_of_a_carrier": {"charge_before": -1, "captures": "electron", "zero_phonon_line_eV": 2.6, "relaxation_energy_eV": 1.53, "mean_phonon_energy_meV": 55, "huang_rhys_factor": 27.7, "classical_barrier_to_nonradiative_capture_eV": 0.19, "emission_peak_if_radiative_eV": 1.07, "emission_width_at_300_K_eV": 0.77}}, "ground_state": {"method": "r²SCAN", "program": "our DFT code", "energy_above_hull_meV_per_atom": 141, "magnetic_order": "none"}, "notes_on_the_results": {"notes": ["The perfect crystal gains by a distortion that a defect or a carrier set off in another calculation, so it is probably unstable at 0 K, and these numbers are for the undistorted form.", "Aligned by the mean electrostatic potential, HSE06's valence-band top lies 0.81 eV below r²SCAN's, and its conduction-band bottom 0.21 eV above r²SCAN's, whose gap is 3.14 eV with the supercell's settings. Unless it is said below, a deep level stays put while those edges move, so its depth changes by that edge's shift.", "The formation energies and levels are from single points in our DFT code with r²SCAN, at the same k-point, on the structures that VASP relaxed: the perfect cell's and the defect's at charges of 0, −1 and −2, and also as the trapped hole distorts it. The elements' energies are our DFT code's too, as the chemical potentials are. The structures, the spins, the orbitals that decide which states count, the band masses and the relaxation that follows a capture are VASP's. So are r²SCAN's own gap and band edges above.", "The level (0/−1) isn't given: a further hole may well be held like the one before it, but this method can't show how deeply. At the level (−1/−2) the hole is localised on a pair of O that were 2.69 Å apart. Its energy is taken from the orbital that it empties, in the distorted cell with that orbital filled, since r²SCAN would spread it out, and moves with the valence-band top from r²SCAN to HSE06. It isn't known whether the defect can turn positive.", "At a charge of −2, it has 2 Al at 1.97 Å and 4 Ba at 2.76 Å. At a charge of −1 the defect has the localised hole. It is shared by two O, which close from 2.69 to 2.33 Å and hold 50% and 35% of its orbital.", "These energies put the crystal 141 meV per atom above its competing phases of other formulas, so it is taken as level with them, which narrows the chemical potentials' range or fixes them. From its element at 0 K, whatever else that would form, it costs 1.10 eV less.", "At a charge of −1 the defect can capture an electron from the conduction-band bottom, which frees 2.60 eV. The atoms then move, by 4.5 amu^½ Å in mass-weighted distance, and give 1.53 eV to phonons, so the emission peaks at 1.07 eV. Of that relaxation, 0.41 eV is the correction for the cell's size, mostly for the ions' polarisation beyond it. The motion and its forces are only those within the cell. By the forces that set off that motion, the phonons' mean energy is 55 meV, and so the Huang–Rhys factor is 28. That makes the band 0.69 eV wide at half its height in the cold, and 0.77 eV at 300 K. The two states' parabolas cross 0.19 eV up, which is the classical barrier to capture without light. Any error in HSE06's gap passes into these energies. Stiff modes rule the phonons' mean energy, so the Huang–Rhys factor is a lower bound. In our tests in GaN, this method's emission peaks were 0.15 to 0.9 eV too low.", "These further numbers aren't settled. A state at a charge of 0 isn't counted, since this method can't put a further, loosely held hole on the same footing as the trapped first one. If it is counted, then by r²SCAN's own states, at 0, −1 and −2, without the trapped one, (0/−1) lies 0.87 eV inside the valence band. A carrier in a wide orbital is counted from its band edge there, and moves with it from r²SCAN to HSE06. The energy of so spread a hole depends on the cell. At its one k-point, the perfect crystal's highest filled level lies 0.12 eV below the valence-band top.", "Whether the perfect crystal traps a hole as deeply isn't known.", "These numbers aren't settled, and are only for information. With the Fermi level at the valence-band top, the formation energy came out at 2.04 eV or less at a charge of 0. A bound isn't a run's energy, but that of the next charge with a weakly bound carrier added.", "O₂ is taken as no richer than at 1000 K and 1 bar, and all else is at 0 K. With the Fermi level less than 2.34 eV below the conduction-band bottom its energy is below zero, so it would form until it had pushed the Fermi level back. No growth is in equilibrium with so unstable a crystal. Its own atoms' chemical potentials are on average 0.14 eV higher than those that are used, and one element's may be many times that, which would shift the formation energies, but not the levels.", "The remaining notes are on the crystal's structure and ground state.", "The crystal's relaxation began in space group Ima2 with 18 atoms in the primitive cell, and ended within 0.03 Å of the higher symmetry of space group Imma."]}, "run_times": {"this_property": ["Our DFT code, r²SCAN single point, 6 runs: from 5 s (18 atoms, 36 k-points) to 66 s (91 atoms, 1 k-point, spin-polarised, charged cell) on 4 vCPUs, summing to 4.0 min.", "Our DFT code, HSE06 single point with band energies (18 atoms, 32 k-points, bands at 1 k-point): 53 s on 16 vCPUs (AMD EPYC).", "Our DFT code, r²SCAN single point with band energies, 2 runs (18 atoms, 75 k-points): 8 s (bands at 4 k-points) and 17 s (bands at 15 k-points) on 4 vCPUs.", "Our DFT code, r²SCAN DFPT Γ-point phonons, permittivity and Born charges with their ground state (18 atoms, 36 k-points, further k-points of its own for the field's response): 25 s on 16 vCPUs (AMD EPYC).", "pydefect, finite-size charge corrections, 15 runs: 2 to 4 s each on 4 vCPUs, summing to 37 s.", "Its runs, timed or not, include those on the perfect crystal, and any on an element, but not those behind its hull of competing phases."]}}